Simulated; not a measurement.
{"formula": "Ru2P", "space_group": "P-62m", "property": "relaxed structure and formation energy", "method": {"name": "r²SCAN", "program": "dft", "known_error": "On compounds other than oxides and halides in our tests, it missed measured formation enthalpies by 0.06 eV per atom and volumes by 1.6% on average. Its competing phases and elements may have used any of our builds. Put on one zero, their energies agreed within 0.13 meV per atom in nine of ten, but about one magnetic run in fifty ended in another state."}, "notes": ["A learned potential took the relaxation's first steps, and DFT finished it. No distortion of lower symmetry was looked for, except any that an order of spins or orbitals brings, so the crystal may be unstable against one.", "The hull is built from a list of measured and predicted phases of these elements, in the same method. Most of those were relaxed by a learned potential and then loosely by DFT, which in a few left the potential's cell as it was.", "In our tests the cohesive energies of 22 transition metals missed by 0.4 eV per atom on average, and a compound carries its elements' errors in proportion.", "The states at the Fermi level are averaged over about 0.1 eV.", "A label such as Ru1 counts that element's sites, in the structure's order.", "The formation energy is relative to hcp Ru and black P (measured enthalpies usually start from red P or else from white P, which lies higher)."], "caution": "Some of these results are doubtful; see the notes after them.", "structure": {"cell": {"a": 6.002, "c": 3.8}, "sites": [["Ru", "3f", 0.3856, 0, 0], ["Ru", "3g", 0.7339, 0, 0.5], ["P", "1a", 0, 0, 0], ["P", "2d", "1/3", "2/3", 0.5]], "relaxed_in": "r²SCAN", "before_relaxation": {"source": "a guess, made by putting other elements into another crystal's structure, and relaxing or resizing it with learned potentials", "space_group": "P-62m", "cell": {"a": 5.984, "c": 3.794}, "sites": [["Ru", "3f", 0.3877, 0, 0], ["Ru", "3g", 0.734, 0, 0.5], ["P", "1a", 0, 0, 0], ["P", "2d", "1/3", "2/3", 0.5]]}}, "values": {"formation_energy_eV_per_atom": -0.399, "energy_above_hull_meV_per_atom": 65, "cohesive_energy_eV_per_atom": 5.73, "band_gap_eV": 0.0, "states_at_fermi_level_per_eV_per_atom": 0.75, "unenhanced_sommerfeld_coefficient_mJ_per_K2_per_mol_of_atoms": 1.76, "density_g_per_cm3": 9.8, "volume_Å3_per_atom": 13.17, "magnetic_order": "none", "dimensions_of_bonding": 3, "is_polar": false, "nearest_neighbours_Å": {"Ru–P": 2.23}, "neighbours": {"Ru1": "5 P (1 at 2.31 and 4 at 2.66 Å) and 6 Ru (4 at 2.80 and 2 at 2.82 Å)", "Ru2": "4 P (2 at 2.23 and 2 at 2.48 Å) and 8 Ru (2 at 2.77, 4 at 2.80 and 2 at 2.82 Å) [RuP₄ tetrahedron, uneven bonds, angles 100 to 114°]", "P1": "9 Ru (3 at 2.31 and 6 at 2.48 Å) [PRu₉ tricapped trigonal prism]", "P2": "9 Ru (3 at 2.23 and 6 at 2.66 Å)"}, "lowest_mixture_of_other_formulas": [{"formula": "Ru3P2", "space_group": "P-3m1", "share_of_atoms": 0.833, "formation_energy_eV_per_atom": -0.557, "structure_is_from": "Alexandria"}, {"formula": "Ru", "share_of_atoms": 0.167}], "energy_above_that_mixture_meV_per_atom": 65}, "measured": ["Measured on Ru2P (Pnma): density 9.855 g/cm³ (x-ray).", "Measured on PRu2 (Pnma): volume 13.09 Å³/atom (diffraction)."], "notes_on_the_results": {"notes": ["In a separate calculation of its elastic constants at 0 K, a strain lowered the structure's energy, so it came out mechanically unstable. These values are for it undistorted.", "Through its 5 P, Ru1 shares edges with 12 Ru, and corners with 16 Ru (Ru–P–Ru 120 to 139°). Through its 4 P, Ru2 shares edges with 8 Ru, and corners with 16 Ru (Ru–P–Ru 100 to 142°).", "Another structure of this formula, a measured one (COD 9009203) in space group Pnma, lies 44 meV per atom below the crystal. That structure has a formation energy of −0.443 eV per atom and 13.1 Å³ per atom, and is listed with 12 atoms in its primitive cell. On its own mesh of k-points, that structure's gap is zero in r²SCAN.", "The relaxed crystal is itself among the listed phases, one built by analogy with a form of Fe₂P.", "No lower state came from starting with parallel or opposed spins."]}, "run_times": {"relaxation_and_ground_state": ["The learned potential PET-MAD, first guess at the structure, which DFT may not use (9 atoms): 18 s on 4 vCPUs (AMD EPYC).", "r²SCAN single point, 9 runs: from 7 s (9 atoms, 360 k-points, light settings) to 38 s (9 atoms, 324 k-points, spin-polarised, light settings) on 4 vCPUs (Intel Xeon), summing to 3.3 min.", "r²SCAN single point, 3 runs (18 atoms, spin-polarised, light settings): from 25 s (180 k-points) to 32 s (162 k-points) on 16 vCPUs (Intel Xeon), summing to 85 s.", "r²SCAN relaxation (9 atoms, 360 k-points, 5 steps): 28 s on 4 vCPUs (Intel Xeon).", "r²SCAN single point with band energies (9 atoms, 490 k-points, bands at 168 k-points): 27 s on 4 vCPUs (Intel Xeon).", "Together these used 41 vCPU-minutes."]}}